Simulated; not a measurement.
{"formula": "ScRh4ZnAl2", "space_group": "P4/mmm", "property": "Bader charges", "method": {"name": "r²SCAN, with Bader's analysis of the density", "program": "our DFT code", "known_error": "In our tests on over 100 crystals, our DFT code's and VASP's mean charges of an element differed by 0.01 e in the median, and by about 0.3 e at most, in perchlorates, where our DFT code's match a calculation with all the electrons."}, "notes": ["Sites are numbered by element in the order of the structure's list, and are given only where an element's atoms differ by 0.05 e or more.", "A Bader charge is not an oxidation state: in a salt it's usually smaller, and in an alloy it also counts how the atoms share the space.", "Our own script averages the atoms' charges, and gives any maximum of the density on a bond between two like atoms of a non-metal or metalloid to those atoms.", "Electrons between the atoms, as in an electride, count as an atom's unless the density has a maximum there."], "structure": {"cell": {"a": 4.284, "c": 6.088}, "sites": [["Sc", "1a", 0, 0, 0], ["Rh", "4i", 0, 0.5, 0.2585], ["Zn", "1d", 0.5, 0.5, 0.5], ["Al", "1b", 0, 0, 0.5], ["Al", "1c", 0.5, 0.5, 0]], "relaxed_in": "r²SCAN", "starting_structure": "a calculated one from the Open Quantum Materials Database"}, "values": {"mean_charges_e": {"Sc": 1.58, "Rh": -1.43, "Zn": 0.44, "Al": 1.84}, "charges_of_unlike_sites_e": {"Al1": 1.9, "Al2": 1.78}, "mean_basin_volumes_Å3": {"Sc": 9.0, "Rh": 19.9, "Zn": 10.6, "Al": 6.2}}, "ground_state": {"method": "r²SCAN", "program": "our DFT code", "energy_above_hull_meV_per_atom": 0, "magnetic_order": "none"}, "run_times": {"this_property": ["Our DFT code, r²SCAN single point with Bader charges (8 atoms, 768 k-points): 24 s on 4 vCPUs (AMD EPYC)."]}}